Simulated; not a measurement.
{"formula": "C15H14Cl2N2O2", "space_group": "P-1", "property": "spin–orbit splittings at the band edges", "method": {"name": "r²SCAN with spin–orbit coupling", "program": "dft", "known_error": "In our tests on 11 semiconductors with no atom heavier than tellurium, r²SCAN's split-off energies were typically 5% under the measured ones (in Carrier and Wei, arXiv:cond-mat/0403409), while its gaps are usually too narrow, and its spin splittings have had only one test against measurement (Sakano et al., arXiv:1205.3005)."}, "notes": ["The bands, and so the gap, were made self-consistent with spin–orbit coupling, with no atom moved.", "The crystal has an inversion, which with time reversal keeps every level twofold, so no band's spins are split.", "Coordinates of k are in the reciprocal axes of the conventional cell.", "The remaining notes are on the crystal's structure and ground state.", "In a crystal of molecules, the gap in r²SCAN+rVV10 was typically 35 to 45% narrower than by G₀W₀ in our tests."], "values": {"r²SCAN_gap_without_the_coupling_eV": 3.47, "r²SCAN_gap_with_the_coupling_eV": 3.47, "valence_top_at": "near k = (0, 0.5, −0.46)", "conduction_bottom_at": "zone-boundary point k = (0.5, 0, 0.5)", "valence_spin_splitting_meV": 0, "valence_spin_splitting_coefficient_α_eV_Å": 0, "conduction_spin_splitting_meV": 0, "conduction_spin_splitting_coefficient_α_eV_Å": 0}, "structure": {"cell": {"a": 7.061, "b": 8.684, "c": 12.584, "alpha": 90.26, "beta": 87.96, "gamma": 68.71}, "sites": [["C", "2i", 0.0237, 0.3073, 0.4338], ["C", "2i", 0.0455, 0.1576, 0.8893], ["C", "2i", 0.0743, 0.5931, 0.6616], ["C", "2i", 0.0656, 0.7101, 0.0303], ["C", "2i", 0.1146, 0.63, 0.8547], ["C", "2i", 0.203, 0.5573, 0.0595], ["C", "2i", 0.2279, 0.0568, 0.5804], ["C", "2i", 0.2276, 0.0273, 0.4716], ["C", "2i", 0.2561, 0.4743, 0.8762], ["C", "2i", 0.3014, 0.4366, 0.9819], ["C", "2i", 0.332, 0.9284, 0.6467], ["C", "2i", 0.3347, 0.8683, 0.43], ["C", "2i", 0.4461, 0.2703, 0.0128], ["C", "2i", 0.4374, 0.7723, 0.6033], ["C", "2i", 0.4414, 0.7403, 0.4948], ["H", "2i", -0.0249, 0.795, 0.1912], ["H", "2i", 0.0067, 0.9465, 0.1049], ["H", "2i", 0.0399, 0.1967, 0.2501], ["H", "2i", 0.0966, 0.6855, 0.5067], ["H", "2i", 0.1248, 0.3619, 0.4689], ["H", "2i", 0.1519, 0.1803, 0.6136], ["H", "2i", 0.2078, 0.1091, 0.905], ["H", "2i", 0.2313, 0.5319, 0.1428], ["H", "2i", 0.3246, 0.3861, 0.8123], ["H", "2i", 0.3328, 0.9508, 0.7313], ["H", "2i", 0.3613, 0.2016, 0.052], ["H", "2i", 0.472, 0.3799, 0.54], ["H", "2i", 0.4459, 0.7175, 0.9309], ["H", "2i", 0.469, 0.8018, 0.0562], ["O", "2i", 0.132, 0.1417, 0.4], ["O", "2i", 0.1667, 0.4438, 0.6509], ["N", "2i", 0.0232, 0.7465, 0.9285], ["N", "2i", 0.0511, 0.6825, 0.7525], ["Cl", "2i", 0.3333, 0.8344, 0.2947], ["Cl", "2i", 0.4308, 0.3889, 0.3148]], "relaxed_in": "r²SCAN+rVV10", "starting_structure": "a measured one from the Crystallography Open Database"}, "ground_state": {"method": "r²SCAN+rVV10", "program": "dft", "energy_above_hull_meV_per_atom": 270, "magnetic_order": "none"}, "notes_on_the_results": {"notes": ["Without the coupling, neither edge is a threefold level that lies clear of the other bands, so no split-off energy is given.", "The remaining notes are on the crystal's structure and ground state.", "Its volume ends 6% smaller than in the measured structure from which it began. The calculation leaves out thermal and zero-point expansion."]}, "run_times": {"this_property": ["r²SCAN single point, 2 runs (70 atoms): 8 s (18 k-points) and 21 s (72 k-points) on 16 vCPUs (AMD EPYC).", "r²SCAN single point with band energies, 2 runs (70 atoms, 18 k-points): 27 s (bands at 94 k-points) and 30 s (bands at 51 k-points) on 16 vCPUs.", "r²SCAN+SOC single point with band energies (70 atoms, 18 k-points, with a search for the band edges over many further k-points): 48 s on 16 vCPUs (Intel Xeon).", "Together these used 36 vCPU-minutes."]}}